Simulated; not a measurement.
{"film": "amorphous InGaZnO₄ of low density (5.53 g/cm³)", "defect": "one added H", "method": "Plane-wave PAW DFT in VASP 6.6.1, with the potentials In_d, Ga_d_GW, Zn, O and H, at 450 eV, in a periodic amorphous cell of about 72 metal atoms, made self-consistent at the one k-point (¼, ¼, ¼). Each run begins with a rough one in PBEsol, which in a charged cell gives a BRMIX warning, as it starts from neutral atoms. Every run is a single point at a structure that r²SCAN relaxed in our DFT code, in a cell that a learned potential had quenched. A defect's structure is a minimum from a search about one site. It needn't be the lowest there, nor its charge the stable one. The cell has one defect for about 100 O, and a uniform background cancels any charge. Its O are matched to the perfect film's by the least movement, which also names any vacant site, and a distance from the defect is from the nearest of that site and its H. r²SCAN and LAK are meta-GGAs, and HSE06 is a screened hybrid. A shift is a core electron's binding energy, as XPS sees it, less its element's mean in the perfect cell. An initial-state shift has no hole, and is that of the depth of r²SCAN's 1s level, for the metals too. A shift with the hole comes from the cost in total energy of taking an electron from one atom's O 1s, In 3d, Ga 2p or Zn 2p shell and out of the cell, while the valence electrons relax, without spin, and the atoms and the other core electrons are held. That cost less the 1s level's depth is set against its mean over eight O, or two atoms of that metal, drawn at random from the perfect cell, and the difference is added to the initial-state shift. A defect's cell is aligned with the perfect one on the levels of the half of the atoms that lie furthest from the defect. The atoms described are any hydroxyl's O, the nearest metal to any H on metal and, where electrons are trapped, the nearby metal or pair of metals whose spheres gain most s electrons in r²SCAN. Beside an H, those must also match the metals that hold the electrons in our DFT code. If that leaves no O or no metal, the most changed one is added, which is that within 4 Å whose 1s level the defect moves most, up or down. In, Ga and Zn count as bonded to O within 2.65, 2.35 and 2.5 Å, and to H within 2.45, 2.2 and 2.25, and H to O within 1.3.", "film's_making": "The film is modelled by 8 cubic, periodic and stoichiometric cells of 168 atoms, with no surface and no hydrogen of their own. A learned potential cooled each from a melt, at 10 K/ps from 1,900 to 700 K, in a swollen box that it then released, which left it less dense, with wider voids. r²SCAN relaxed the cells to zero pressure, though a cube keeps a shear stress of about 1 GPa, and aged them: it put a vacancy (neutral, and +2) or a proton at each O, or a hydride beside each metal atom, relaxed, undid that and relaxed again, and kept any form that was over 0.04 eV lower with no O–O or metal–metal bond. A wider search can still find lower ones. A sputtered or ALD film isn't made so, and its structure may differ.", "known_errors": "An initial-state shift can have the wrong sign beside a defect: in our first 450 or so defects, r²SCAN's hole added 0.4 to 1.0 eV at a hydroxyl, and took 0.3 to 1.0 eV from a metal with trapped electrons, 0.2 ± 0.1 from a hydride's metal and 0.1 ± 0.2 from an O beside a vacancy. Beside a charged defect that was alone, with no free carriers, the shifts would be roughly 0.2 eV higher for each positive charge and lower for each negative one, which can be 100% of them, and that isn't added. The few drawn atoms leave the zero of the shifts with a hole unsure by about 0.04 eV, or 8% of a shift of 0.5 eV. In five defects' cells, a cutoff of 600 eV or four k-points moved r²SCAN's shifts by at most 0.01 eV, or 2% of their mean size. Between gases, such shifts were within about 5% of those of PySCF with all electrons, though each metal had only two or three gases. No larger cell was tried, and no second code has repeated a film.", "lab_check": "Against hydroxyls' measured O 1s shifts in eight crystalline hydroxides and oxyhydroxides, r²SCAN's were 14% (0.16 eV) off on average, mostly too small, which passes our bar of 25%. LAK's and HSE06's were 12% off. In amorphous InGaZnO₄, ZnGa₂O₄ and ZnAl₂O₄, seven separations of O 1s from a metal's line, less the same in that metal's own oxide, were 92% (0.23 eV) off in r²SCAN, which misses that bar, though the sources themselves scatter by 0.1 to 0.3 eV. The shifts of metal–metal bonds in GaSe and InSe had the right sign and were 33% too small, but are too few for a test. No shift at a vacancy or a hydride was checked.", "series": "XPS shifts: added H atoms in amorphous InGaZnO₄ of low density (5.53 g/cm³)", "cell": {"name": "cell 7, site 136", "atoms_with_no_defect": "In24 Ga24 Zn24 O96", "side_Å": 13.14, "film's_density_g/cm³": 5.53}, "charge": "−1", "hydrogen_is": "a hydroxyl", "atoms_within_4_Å_of_the_defect_or_described_below,_by_their_numbers_in_this_cell,_xyz_in_Å": "H 168: 0.00 0.00 0.00; O 131: -0.42 -0.79 0.40; O 109: 1.41 1.00 -0.21; Ga 41: 2.16 -0.50 -0.94; In 4: -1.49 -0.04 2.08; O 88: -0.76 1.87 -1.59; O 119: 0.97 -1.38 -2.03; In 5: -0.76 -2.28 -1.22; Ga 31: 1.52 1.75 1.46; O 136: 0.46 0.77 2.62; Ga 35: 1.02 2.24 -1.62; In 16: 1.21 -2.18 1.84; O 128: 2.63 -1.59 0.53; In 21: -2.15 0.04 -2.43; O 122: 0.14 -3.48 0.52; O 130: -0.57 -1.99 2.87; O 137: 1.80 1.10 -2.87; O 149: -3.36 -0.47 1.14; O 157: 0.61 3.40 1.71; Ga 36: -2.20 2.97 -1.38; O 99: -2.45 1.99 2.39; O 126: -2.52 -3.07 -0.27", "about_this_form": ["Its H is bonded as at charge +1, and metals nearby trap the two further electrons. Except in Ga-rich films with no In, such forms nearly always lie over their site's form at +1 in HSE06, even with the Fermi level at the conduction edge."], "atoms": [{"line": "O 1s of atom 131", "is": "a hydroxyl's O", "neighbours_(and_how_many_O_each_metal_has)": "In at 2.12 Å (6 O), In at 2.23 Å (5 O), In at 2.58 Å (5 O); H at 0.978 Å", "from_the_defect_Å": 0.98, "in_the_perfect_film": "Zn at 1.96 Å (4 O), In at 2.01 Å (5 O), In at 2.07 Å (5 O)", "moved_from_there_Å": 2.15, "initial-state_shift_in_r²SCAN_eV": 0.1, "of_which_the_change_from_the_perfect_film_eV": 0.69, "shift_with_the_hole_eV": {"r²SCAN": 0.63, "LAK": 0.75, "HSE06": 0.59}}, {"line": "In 3d of atom 21", "is": "a metal with a share of the trapped electrons", "neighbours": "O at 2.15, 2.15, 2.27 and 2.45 Å; nearest metal In at 2.97 Å", "from_the_defect_Å": 3.25, "in_the_perfect_film": "O at 2.01, 2.12, 2.13, 2.14 and 2.21 Å; nearest metal Ga at 3.01 Å", "moved_from_there_Å": 0.64, "s_electrons_gained_in_r²SCAN": 0.17, "initial-state_shift_in_r²SCAN_eV": 0.06, "of_which_the_change_from_the_perfect_film_eV": 0.18, "shift_with_the_hole_eV": {"r²SCAN": -0.58, "LAK": -0.58, "HSE06": -0.65}}], "other_atoms_within_4_Å": {"columns": "the atom (and its neighbours), its distance from the defect in Å, its initial-state shift in r²SCAN, and the change in that from the perfect film, in eV", "rows": ["O 109 (Ga3) 1.74 0.23 -0.17", "Ga 41 (4 O) 2.41 -0.21 -0.06", "In 4 (6 O, was 5 O) 2.56 -0.20 -0.26", "O 88 (InGa2) 2.57 -0.31 -0.50", "O 119 (In2Ga) 2.64 -0.42 -0.10", "In 5 (5 O) 2.70 -0.21 0.05", "Ga 31 (4 O) 2.74 0.01 -0.04", "O 136 (InGaZn) 2.77 -0.12 -0.18", "Ga 35 (5 O, was 4 O) 2.95 -0.20 -0.18", "In 16 (5 O, was 4 O) 3.10 0.06 -0.19", "O 128 (InGaZn) 3.12 -0.17 -0.16", "O 122 (In4) 3.52 -0.17 -0.25", "O 130 (In3Zn, was In3) 3.54 -0.20 -0.12", "O 137 (In2Ga) 3.57 -0.13 -0.09", "O 149 (In2Zn) 3.57 -0.66 -0.06", "O 157 (Ga2Zn) 3.85 0.50 -0.02", "Ga 36 (4 O) 3.95 -0.22 -0.44", "O 99 (In2GaZn) 3.96 0.23 -0.04", "O 126 (In2Zn2) 3.99 0.04 0.19"]}, "initial-state_shifts_in_r²SCAN_of_the_cell's_95_O_other_than_a_hydroxyl's": {"mean_change_from_the_perfect_film_of_the_12_within_4_Å_eV": -0.13, "greatest_eV": {"here": 0.69, "at_the_same_sites_in_the_perfect_film": 0.65}, "number_over_+0.8_eV": {"here": 0, "at_the_same_sites_in_the_perfect_film": 0}}, "rough_addition_to_the_shifts_beside_the_defect_if_it_were_alone,_with_no_background_or_free_carriers,_as_a_point_charge_in_the_film's_calculated_static_permittivity_eV": -0.23, "mean_seconds_for_one_hole_on_16_vCPUs,_with_the_last_two_starting_from_r²SCAN's_orbitals": {"the start in PBEsol": 332, "r²SCAN": 532, "LAK": 644, "HSE06": 2574}, "run_times": ["r²SCAN ground state, with core levels and field gradients, in VASP, 2 runs (168 to 169 atoms): 660 to 681 s each on 16 vCPUs (AMD EPYC, Intel Xeon).", "single points with a core hole in r²SCAN, then LAK, then HSE06, in VASP, 2 runs (169 atoms): 3,600 to 4,569 s each on 16 vCPUs (Intel Xeon).", "LAK ground state, with core levels and field gradients, in VASP (169 atoms): 875 s on 16 vCPUs (AMD EPYC).", "HSE06 ground state, with core levels and field gradients, in VASP (169 atoms): 2,857 s on 16 vCPUs (Intel Xeon)."]}